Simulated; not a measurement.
{"defect": "Al in place of Zr", "place": "10.7 Å from the electrode's outer plane at interface 2, in the monoclinic ZrO₂", "stack": "monoclinic ZrO₂(010) between TiN(001) electrodes", "series": ["Al in place of the oxide's cation, in a stack of monoclinic ZrO₂(010) between TiN(001) electrodes, by its depth", "Impurities in place of the oxide's cation in the middle of the oxide, in a stack of monoclinic ZrO₂(010) between TiN(001) electrodes, by the element", "Al in place of the oxide's cation in the middle of the oxide, for monoclinic ZrO₂ between electrodes, by the electrode"], "model": "The clean cell has 288 atoms and an area of 108 Å², with sides of 10.7 and 10.8 Å. It repeats the electrode and the oxide with no vacuum, so it's a shorted capacitor with two interfaces, whose outer planes of metal are 21.6 Å apart. The electrode is 5 atomic planes of rock-salt TiN(001). It's strained by +3.3% and −2.3% in the plane, to fit the oxide, which has r²SCAN's lattice. The oxide has its exact formula, with no further oxygen for the electrode. From interface 1 to 2, its planes of 8 cations have 12, 12, 16, 16, 16, 16, 13 and 11 O atoms before, between and after them. The electrode has drawn O outwards, so that the oxide's outer layers are rebuilt and have O vacancies of their own. The learned potential PET-MAD annealed its faces from 2200 K, with springs that kept the electrode whole and the layers from mixing. r²SCAN took the lowest of 3 such stacks, tried 14 local disturbances on it (none of the last round lowered it by over 0.06 eV), and relaxed its atoms and period. It is one model, and a real interface has many structures. This stack's scavenging energies on an inner site of N are for the electrode's middle plane. ", "method": "Plane-wave PAW DFT, with waves that fade out about a cutoff of 510 eV and end at 561, a shifted 2×2×1 k-mesh and 0.2 eV of Gaussian smearing, extrapolated to none. The meta-GGA r²SCAN and the screened hybrid HSE06 each relaxed all the atoms, and the meta-GGA LAK is a single point on r²SCAN's structures. Each functional's last run had a search for lower electronic states, and a free spin unless a note says otherwise. A hybrid gives the oxide the widest gap of these, and is the least suited to the metal. The learned potential PET-MAD relaxed 14 starts at this site. r²SCAN relaxed 4 of the resulting forms, and then the lowest with its ions moved as for a higher and a lower charge. HSE06 began from r²SCAN's lowest, from any near rival of another charge, and with those moves if a level lay near the Fermi level. Before r²SCAN's lowest form was chosen, another learned potential relaxed 64 distortions of the best so far, and r²SCAN relaxed 1 of the new forms that it gave. The lattice is the clean stack's. Every formation energy includes r²SCAN's step to a 4×4×1 mesh, which is −0.00 eV. The oxide's band edges are its bulk's in the same functional, lined up by the potential at its inner atoms. The cell is neutral, so any charge on the defect comes from the electrodes, whose Fermi level sets it. Every value is for this cell's 9.2 × 10¹³ defects per cm², with no correction to a lone defect. Inside the oxide that density favours smaller charges, lowers a positive defect's levels and raises a negative one's. No value has vibrations or temperature.", "known_errors": "Against 10 measured barriers for electrons, in stacks with stoichiometric interfaces, HSE06 was 1.34 eV off on average (42% of their size), mostly too low. That failed our check, as it did no better between like cases than predicting no change. Against 8 measured barriers for electrons, in stacks with oxidised interfaces, HSE06 was 0.80 eV off on average (25% of their size), mostly too low. That failed our check, as it did no better between like cases than predicting no change. A defect's shift of the barrier had the measured sign in 9 of 9 cases in HSE06, as a median over sites, though 7 of those medians were under 0.1 eV. No formation energy or size of a shift was checked. Where this model's barriers differ from a real gate's, a defect inside the oxide can take another charge there, and its energy differs by about its charge times that. In r²SCAN, doubling the cell's area (at one k-point) lowered the formation energies of charged defects inside the oxide by 0.07 to 0.21 eV in HfO₂ (four cases, averaging 3.5% of their mean size) and by 0.4 to 0.5 eV in SiO₂ (three, 23%). It moved two in amorphous Al₂O₃ by −0.1 and +0.7 eV, the second of which had rebuilt the small cell's glass, and two at an interface by up to 0.06 eV. A harder search, from other random starts, agreed within 0.02 eV in 22 of 23 sampled cases, and lowered one O vacancy in a glass by 1.4 eV (23%). Both used only PET-MAD. Further starts from another learned potential lowered 5 of 50 cases by over 0.1 eV, by a median of 0.4 eV (19%) and up to 4.8, and the method says whether this case had those. No search annealed, so a lower form can still be missed, above all in a glass.", "notes": ["In r²SCAN the bonding also changed over 5 Å from the defect (Zr129–O140), which is particular to this model, and the bands' shifts include that dipole."], "conventions": "A formation energy exchanges atoms with fcc Al and hcp Zr. A solid element has its r²SCAN structure and no spin, and a hybrid's energy for a metal is a doubtful zero. Edges and peaks count from the Fermi level, and the near atoms' places from the defect, with z rising through the oxide from interface 1 to 2. The barrier runs from the Fermi level to the oxide's conduction edge, and HSE06's is for its own relaxed stack. The bands' shift fades towards a far electrode because the two are shorted. A peak is one in the density of Kohn–Sham states on the oxide's atoms near the defect, between −5 and +2.8 eV, and isn't a charge transition level. An orbital of both spins that lay wholly on those atoms would count as two states. The defect's charge state counts from the clean site, and is inferred from the count of electrons, the spin and the electrode's gain of Bader electrons, where those agree. Other charge states are given if they were found within 0.7 eV in r²SCAN, or 0.35 in HSE06. The electrode's gain is a tenth to four fifths of the charge, since the oxide's polarisation offsets part of it, and its outer layer can take part.", "the_site_in_the_clean_stack_in_r²SCAN": [{"atom": "Zr207", "bonds_angstrom": ["O 2.05", "O 2.09", "O 2.14", "O 2.16", "O 2.17", "O 2.25", "O 2.28"], "bader_charge": 2.68}], "formation_energy_eV": {"HSE06": 1.59, "LAK": 1.34, "r²SCAN": 1.54}, "inferred_charge_state": {"HSE06": "−1", "LAK": "−1", "r²SCAN": "−1"}, "agreement_of_the_functionals": {"formation_energy": "the same sign in all, with a spread of 0.25 eV, or 17% of its mean size"}, "relaxed_structure": {"HSE06": {"bonds_angstrom": {"Al289": {"O199": 1.9, "O211": 1.93, "O223": 1.94, "O195": 1.97, "O217": 2.03, "O191": 2.13}}, "largest_move_of_a_host_atom_angstrom": {"within 5 Å": 0.42, "beyond": 0.14}, "near_atoms_angstrom": {"Al289": [0.0, 0.0, 0.0], "O199": [0.11, -1.54, -1.1], "O211": [-1.51, -0.95, 0.75], "O223": [1.05, -0.79, 1.43], "O195": [1.28, 1.02, -1.09], "O217": [-0.88, 1.43, 1.15], "O191": [-1.28, 0.98, -1.39], "O213": [1.82, 1.74, 1.51], "Zr203": [-1.57, -2.67], "Zr228": [-2.38, 0.1, 2.2], "Zr181": [0.16, 2.35, -2.38], "Zr202": [-2.41, 2.41, -0.28], "O188": [-2.57, -1.57, -1.82], "Zr227": [2.84, 0.11, 2.16], "Zr229": [0.23, 2.47, 2.74], "O219": [-0.2, -3.52, 1.1], "Zr201": [2.83, 2.36, -0.23]}}, "r²SCAN": {"bonds_angstrom": {"Al289": {"O199": 1.89, "O211": 1.94, "O223": 1.94, "O195": 1.98, "O217": 2.03, "O191": 2.1}}, "new_bonds_between_host_atoms_angstrom": {"Zr129–O140": 2.37}, "largest_move_of_a_host_atom_angstrom": {"within 5 Å": 0.43, "beyond": 0.44}}}, "electrons": {"HSE06": {"oxide_edges_nearest_the_defect_in_the_clean_stack_eV": {"valence": -4.55, "conduction": 0.66}, "those_edges_as_the_layer_of_defects_shifts_them_eV": {"valence": -4.3, "conduction": 0.91}, "peaks_that_it_adds_in_that_gap": "none found", "bader_charges": {"Al289": 2.59, "O199": -1.42, "O211": -1.41, "O223": -1.44, "O195": -1.47, "O217": -1.47, "O191": -1.42}, "their_changes_from_the_clean_stack": {"O199": -0.08, "O211": -0.07, "O223": -0.1, "O195": -0.08, "O217": -0.08, "O191": -0.04}, "spin_on_the_near_atoms_muB": 0.0, "shift_of_the_oxide's_bands_eV_by_distance_from_that_interface": {"5 Å": 0.17, "7 Å": 0.23, "11 Å": 0.25, "14 Å": 0.18, "17 Å": 0.11}}, "LAK": {"oxide_edges_nearest_the_defect_in_the_clean_stack_eV": {"valence": -3.9}, "those_edges_as_the_layer_of_defects_shifts_them_eV": {"valence": -3.72, "conduction": 0.57}, "peaks_that_it_adds_in_that_gap": "none found", "bader_electrons_gained_by_the_electrode": -0.34, "bader_charges": {"Al289": 2.6, "O199": -1.42, "O211": -1.41, "O223": -1.44, "O195": -1.47, "O217": -1.46, "O191": -1.43}, "their_changes_from_the_clean_stack": {"O199": -0.09, "O211": -0.07, "O223": -0.1, "O195": -0.08, "O217": -0.08, "O191": -0.04}, "spin_on_the_near_atoms_muB": 0.0, "shift_of_the_oxide's_bands_eV_by_distance_from_that_interface": {"5 Å": 0.14, "7 Å": 0.18, "11 Å": 0.19, "14 Å": 0.09, "17 Å": 0.04}}, "r²SCAN": {"oxide_edges_nearest_the_defect_in_the_clean_stack_eV": {"valence": -3.79, "conduction": 0.37}, "those_edges_as_the_layer_of_defects_shifts_them_eV": {"valence": -3.59, "conduction": 0.56}, "peaks_that_it_adds_in_that_gap": "none found", "bader_electrons_gained_by_the_electrode": -0.32, "bader_charges": {"Al289": 2.6, "O199": -1.41, "O211": -1.39, "O223": -1.43, "O195": -1.45, "O217": -1.45, "O191": -1.41}, "their_changes_from_the_clean_stack": {"O199": -0.09, "O211": -0.08, "O223": -0.11, "O195": -0.08, "O217": -0.08, "O191": -0.04}, "spin_on_the_near_atoms_muB": 0.0, "shift_of_the_oxide's_bands_eV_by_distance_from_that_interface": {"5 Å": 0.14, "7 Å": 0.18, "11 Å": 0.19, "14 Å": 0.09, "17 Å": 0.05}}}, "run_times": ["search of the defect's forms with the learned potential PET-MAD (288 atoms): 183 s on 16 vCPUs (AMD EPYC).", "relaxation with r²SCAN, 8 runs (288 atoms): 156 to 3,166 s each on 16 vCPUs (AMD EPYC, AMD EPYC 9755, Intel Xeon, Intel Xeon 6975P-C).", "single point with r²SCAN, 4 runs (288 atoms): 542 to 1,598 s each on 32 vCPUs (AMD EPYC, AMD EPYC 9755).", "relaxation with r²SCAN, 2 runs (288 atoms): 339 to 1,212 s each on 32 vCPUs (AMD EPYC, AMD EPYC 9755).", "relaxations with a learned potential, and not DFT (288 atoms): 13 s on one shared H100.", "single point with r²SCAN (288 atoms): 1,326 s on 16 vCPUs (Intel Xeon).", "single point with HSE06, 2 runs (288 atoms): 288 to 314 s each on one H200.", "relaxation with HSE06 (288 atoms): 131 s on one H100.", "relaxation with HSE06 (288 atoms): 1,756 s on 60 vCPUs (AMD EPYC).", "single point with HSE06 (288 atoms): 302 s on one H100.", "single point with LAK (288 atoms): 827 s on 32 vCPUs (AMD EPYC).", "single point with LAK (288 atoms): 2,696 s on 16 vCPUs (AMD EPYC 9755)."]}